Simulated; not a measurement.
{"formula": "Sc2ZrN2", "space_group": "Immm", "property": "optical response and colour of a metal", "method": {"name": "r²SCAN", "program": "dft", "known_error": "In our tests on 21 metals, its reflectance near 633 nm missed the measured one by 4 percentage points in the median, but by 19 to 28 in copper, TiN and AuAl₂, and in an earlier test by 38 in VN."}, "notes": ["The spectrum is that of independent particles, without local fields or spin–orbit coupling. The free electrons' damping isn't calculated, but taken as 0.1 eV. The transitions between bands are smeared by 0.1 eV, and their lifetimes, which would smooth peaks and dips, are left out.", "A reflectance is a flat surface's at normal incidence, and the colour is that of its mirror reflection in daylight. They and ε are means over polarisations. The film is free-standing and has that mean ε, and the sunlight is AM1.5G. The sphere is far smaller than the wavelength, and a value for a range is a mean over photon energy. The dip is the lowest clear local minimum from 390 to 750 nm, and its place is only rough.", "The lowest plasmon is taken as the first energy at which ε₁ rises through zero with an ε₂ under 2, or under 5 if that zero is sharp. The strongest peak of energy loss can lie far higher. Over 8 eV ε₁ often grazes zero, so the plasmon can be many eV wide, and another zero could have counted. Its energy hasn't been tested against measurement."], "values": {"unscreened_plasma_energy_of_free_electrons_eV": 4.09, "least_unscreened_plasma_energy_over_polarisations_eV": 2.33, "polarisation_of_plasmon_and_onset": "along c", "lowest_plasmon_eV": 13.82, "interband_onset_eV": null, "reflectance_percent": {"450 nm": 31, "550 nm": 44, "633 nm": 51, "650 nm": 52}, "permittivity_at_633_nm": {"ε1": -2.4, "ε2": 15}, "dip_in_reflectance": {"wavelength_nm": 410, "reflectance_percent": 25}, "interband_ε2": {"0.5 eV": 18, "0.75 eV": 15, "1 eV": 14, "1.25 eV": 15, "1.5 eV": 13, "2 eV": 14, "3 eV": 5.1, "5 eV": 5.0}, "plasmonic_quality_−ε1/ε2_at_633_nm": 0.16, "colour_CIELAB": {"L*": 72, "a*": 2, "b*": 16, "C*": 16}, "sunlight_absorbed_by_an_opaque_piece_percent": 49, "daylight_through_a_10_nm_film_percent": 41, "width_of_hyperbolic_range_eV": 0.33, "absorption_of_a_small_sphere_in_water_um2_per_um3": {"400 to 700 nm": 26, "700 to 1350 nm": 8.2}, "mean_interband_ε2_from_800_to_2500_nm": 15}, "structure": {"cell": {"a": 3.223, "b": 4.477, "c": 9.833}, "sites": [["Sc", "4i", 0, 0, 0.3174], ["Zr", "2a", 0, 0, 0], ["N", "4j", 0.5, 0, 0.1652]], "relaxed_in": "r²SCAN", "starting_structure": "a calculated one from the Alexandria database"}, "ground_state": {"method": "r²SCAN", "program": "dft", "energy_above_hull_meV_per_atom": 68, "magnetic_order": "none"}, "notes_on_the_results": {"notes": ["The free electrons' plasma energy is 4.09 eV (4.4 along a, 2.3 along b and 5.0 along c). The plasmon is given for light polarised along c, where the crystal conducts best. That polarisation's ε₁ first rises through zero at 2.32 eV, but with an ε₂ of 4.5 that is too damped to count as a plasmon. With such a loss a zero counts only if its width is under a fifth of its energy, and this one's width is 0.87 eV. The lowest zero that is sharp, or has little loss, is the plasmon at 13.82 eV.", "Up to 8 eV, the mean ε₂ of the transitions between bands has local peaks of 17 at 1.9 eV, 8.2 at 3.4 eV and 7.6 at 5.8 eV. For light polarised along c, the ε₂ of the transitions between bands is already over 1 at 0.3 eV, the lowest energy that is looked at, so no onset is given. A clear window, in which it stays under 1 just above the plasmon, is looked for only where the plasmon lies under 5 eV.", "At 633 nm, by axis, ε is −1.6 + 9.7i along a, −3.3 + 31i along b and −2.5 + 5.8i along c. Depending on the polarisation, it reflects 45% along a, 62% along b and 45% along c, a contrast of 17 points.", "Between 0.5 and 5 eV, a small sphere of it in water absorbs with its most prominent peak at 2.75 eV, where its cross-section for each volume is 31 μm² per μm³ and ε is 0.62 + 5.0i for the polarisation that absorbs most. By 5 eV that cross-section has risen further, to 45. The sphere's plasmon needs ε₁ near −3.5 and a small ε₂.", "From 0.76 eV to 1.09 eV the crystal is hyperbolic: ε₁ is negative for one polarisation and positive for another, and in both larger in size than ε₂. The loss matters least at 1.00 eV, where ε is −7.5 + 19i along a, 14 + 12i along b and −18 + 16i along c. Its lower end is set by the positive ε₁, and just beyond it ε is 11 + 11i along b. Its upper end is set by the negative ε₁, and just beyond it ε is −14 + 14i along c."]}, "run_times": {"this_property": ["r²SCAN single point with independent-particle optics (5 atoms, 1,024 k-points, 38 empty bands): 8.2 min on 4 vCPUs (AMD EPYC)."]}}